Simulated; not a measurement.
{"formula": "Ca2CuAl", "space_group": "Amm2", "property": "Bader charges", "method": {"name": "r²SCAN, with Bader's analysis of the density", "program": "our DFT code", "known_error": "In our tests on over 100 crystals, our DFT code's and VASP's mean charges of an element differed by 0.01 e in the median, and by about 0.3 e at most, in perchlorates, where our DFT code's match a calculation with all the electrons."}, "notes": ["A Bader charge is not an oxidation state: in a salt it's usually smaller, and in an alloy it also counts how the atoms share the space.", "Our own script averages the atoms' charges, and gives any maximum of the density on a bond between two like atoms of a non-metal or metalloid to those atoms.", "Electrons between the atoms, as in an electride, count as an atom's unless the density has a maximum there."], "structure": {"cell": {"a": 4.294, "b": 4.639, "c": 10.598}, "sites": [["Ca", "2a", 0, 0, 0], ["Ca", "2b", 0.5, 0, 0.2898], ["Cu", "2a", 0, 0, 0.6991], ["Al", "2b", 0.5, 0, 0.5946]], "relaxed_in": "r²SCAN", "starting_structure": "a calculated one from the Alexandria database"}, "values": {"mean_charges_e": {"Ca": 1.31, "Cu": -2.01, "Al": -0.61}, "mean_basin_volumes_Å3": {"Ca": 17.1, "Cu": 37.9, "Al": 33.5}}, "ground_state": {"method": "r²SCAN", "program": "our DFT code", "energy_above_hull_meV_per_atom": 79, "magnetic_order": "none"}, "run_times": {"this_property": ["Our DFT code, r²SCAN single point with Bader charges (4 atoms, 2,048 k-points): 70 s on 4 vCPUs (Intel Xeon)."]}}